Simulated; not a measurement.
{"formula": "Ag2SeO3", "space_group": "P2_1/c", "property": "point defect", "of": {"defect": "F on O's site", "site": ["O", "4e", 0.3124, 0.2186, 0.812]}, "method": {"name": "DD-RSH-CAM supercell at one k-point, with the atoms held where r²SCAN left them after a search in PBEsol, and corrected for its size", "program": "VASP 6.6.1, with our DFT code for the band gap and the permittivities, and pydefect 0.10.1 for the correction", "known_error": "Seventeen donors' levels were 0.19 eV from measured ones on average, but the six deeper than 0.1 eV were 0.4 off and the worst 1.7."}, "notes": ["Charges from +1 to −1 were calculated, in a supercell of 96 atoms whose images lie 11.9 Å apart. There, at one mean-value k-point, away from Γ, VASP relaxed twelve defect structures with PBEsol, and then, with r²SCAN, the best at each charge that the defect held. A relaxation stops, often at its first step in the second functional, once it is predicted to gain under 4 meV more in the first or 8 meV in the second, and that gain is counted. One that runs out of steps may have up to 50 meV left. The size correction (after Kumagai and Oba) uses a static permittivity of 8.4 to 11.7 by axis. Of three sites it is on the one that is lowest at a charge of +1, by 0.09 and 0.18 eV in PBEsol. Its other charges were started only there, and on another site its levels may differ.", "Only the nearest neighbours are listed, so longer bonds may be left out.", "In our tests on nine oxides of Zn, Cd or main-group metals, DD-RSH-CAM's gap was always wider than the measured one, by 0.7 eV on average. So this gap may be too wide, and levels may lie nearer one edge or both than is given.", "The remaining notes are on the crystal's structure and ground state.", "r²SCAN puts Cu's and Ag's filled d levels too high, so such a compound's gap is typically 0.8 to 1.5 eV too narrow, and can close."], "caution": "Some of these results are doubtful; see the notes after them.", "values": {"host_band_gap_eV": 4.6, "stable_charges": [1, -1], "transition_levels": [{"charges": "+1/-1", "above_valence_band_eV": 3.29, "below_conduction_band_eV": 1.31}]}, "structure": {"cell": {"a": 4.821, "b": 10.358, "c": 6.986, "beta": 89.7}, "sites": [["Ag", "4e", 0.2293, 0.0848, 0.1271], ["Ag", "4e", 0.2217, 0.7492, 0.0965], ["Se", "4e", 0.2515, 0.0924, 0.6578], ["O", "4e", 0.1034, 0.6064, 0.8557], ["O", "4e", 0.2739, 0.5347, 0.313], ["O", "4e", 0.3124, 0.2186, 0.812]], "relaxed_in": "r²SCAN", "starting_structure": "a calculated one from the Materials Project"}, "ground_state": {"method": "r²SCAN", "program": "our DFT code", "energy_above_hull_meV_per_atom": 0, "magnetic_order": "none"}, "notes_on_the_results": {"notes": ["VASP then ran DD-RSH-CAM on three of the defect's structures and on the perfect cell, with the atoms held. Those are the states that were stable in r²SCAN or might become so, and the hybrid hasn't tested any other charge. The valence-band top is the perfect cell's highest level, moved by r²SCAN's step from its k-point to the true top, and the gap of 4.6 eV is DD-RSH-CAM's by our DFT code. DD-RSH-CAM's share of exact exchange falls from 100% at short range to 22% at long range, which is the inverse of the crystal's electronic permittivity, and is half way between at 0.3 Å.", "As the Fermi level rises through the gap, the defect's charge goes from +1 to −1. (+1/−1) lies 3.29 eV above the valence-band top and 1.31 eV below the conduction-band bottom. It takes more than one electron at once (negative U), and there the charge 0 lies 0.19 eV higher.", "Counting from the valence-band top, the study from r²SCAN's energies, in HSE06's gap of 3.3 eV, has (+1/0) at 2.10 eV; (0/−1) at 2.15 eV. That puts (+1/0) 1.24 eV and (0/−1) 1.20 eV below HSE06's conduction-band bottom.", "At a charge of +1, it has 1 Se at 1.94 Å and 1 Ag at 2.47 Å, where O had 1 Se at 1.72 Å and 1 Ag at 2.36 Å. At a charge of −1, it has 2 Ag at 2.22 to 2.34 Å and 1 Se at 2.57 Å, where O had 1 Se at 1.72 Å and 1 Ag at 2.36 Å, and lies 0.9 Å off the site, and one O atom has moved 1.0 Å away from the defect's site.", "At a charge of 0, DD-RSH-CAM leaves a force of 2.4 eV/Å, net of any in the perfect cell, on an atom of a localised state that misses being stable by 0.19 eV, so that state might gain up to some tenths of an eV by relaxing.", "At a charge of −1 at least one starting structure didn't settle, or rearranged the whole cell, and is left out."]}, "run_times": {"this_property": ["Our DFT code, r²SCAN DFPT permittivity and Born charges with their ground state (24 atoms, 48 k-points, further k-points of its own for the field's response): 40 s on 16 vCPUs (AMD EPYC).", "Our DFT code, RPA@r²SCAN dielectric matrix at one q-point with its ground state (24 atoms, 2 k-points, 1,455 empty bands, 150 eV screening cutoff): 44 s on 16 vCPUs (AMD EPYC).", "Our DFT code, DD-RSH-CAM single point (24 atoms, 45 k-points): 4.6 min on 16 vCPUs (AMD EPYC).", "Our DFT code, DD-RSH-CAM's screened stand-in single point with band energies (24 atoms, 45 k-points, bands at 3 k-points): 6.7 min on 16 vCPUs (AMD EPYC).", "Our DFT code, r²SCAN single point (24 atoms, 36 k-points): 17 s on 4 vCPUs (AMD EPYC).", "Our DFT code, HSE06 single point with band energies (24 atoms, 45 k-points, bands at 3 k-points): 5.8 min on 16 vCPUs (AMD EPYC).", "Our DFT code, r²SCAN single point with band energies (24 atoms, 72 k-points, bands at 4 k-points): 13 s on 16 vCPUs (AMD EPYC).", "Our DFT code, r²SCAN DFPT Γ-point phonons, permittivity and Born charges with their ground state (24 atoms, 48 k-points, further k-points of its own for the field's response): 2.4 min on 16 vCPUs (AMD EPYC).", "pydefect, finite-size charge corrections, 13 runs: 2 to 3 s each on 4 vCPUs (AMD EPYC), summing to 37 s.", "Its runs, timed or not, include those on the perfect crystal, and the semilocal search for the defect's structures."]}}